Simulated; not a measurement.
{"formula": "KCr5Se8", "space_group": "C2/m", "property": "relaxed structure and formation energy", "method": {"name": "r²SCAN", "program": "dft", "known_error": "On compounds other than oxides and halides in our tests, it missed measured formation enthalpies by 0.06 eV per atom and volumes by 1.6% on average. Its competing phases and elements may have used any of our builds. Put on one zero, their energies agreed within 0.13 meV per atom in nine of ten, but about one magnetic run in fifty ended in another state."}, "notes": ["A learned potential took the relaxation's first steps, and DFT finished it. No distortion of lower symmetry was looked for, except any that an order of spins or orbitals brings, so the crystal may be unstable against one.", "The hull is built from a list of measured and predicted phases of these elements, in the same method. Most of those were relaxed by a learned potential and then loosely by DFT, which in a few left the potential's cell as it was.", "In our tests the cohesive energies of 22 transition metals missed by 0.4 eV per atom on average, and a compound carries its elements' errors in proportion.", "A label such as Cr1 counts that element's sites, in the structure's order.", "The formation energy is relative to bcc K, antiferromagnetic bcc Cr and trigonal Se.", "r²SCAN can choose the wrong magnetic order, or give one to a crystal that really has none."], "caution": "Some of these results are doubtful; see the notes after them.", "structure": {"cell": {"a": 18.958, "b": 3.677, "c": 9.103, "beta": 105.41}, "sites": [["K", "2a", 0, 0, 0], ["Cr", "2d", 0, 0.5, 0.5], ["Cr", "4i", 0.1579, 0, 0.4745], ["Cr", "4i", 0.2045, 0, 0.8343], ["Se", "4i", 0.0761, 0, 0.6509], ["Se", "4i", 0.2619, 0, 0.3442], ["Se", "4i", 0.3298, 0, 0.0115], ["Se", "4i", 0.4162, 0, 0.677]], "relaxed_in": "r²SCAN", "before_relaxation": {"source": "a calculated one from the Materials Project", "space_group": "C2/m", "cell": {"a": 18.976, "b": 3.695, "c": 9.112, "beta": 105.03}, "sites": [["K", "2a", 0, 0, 0], ["Cr", "2d", 0, 0.5, 0.5], ["Cr", "4i", 0.1589, 0, 0.4806], ["Cr", "4i", 0.2043, 0, 0.8337], ["Se", "4i", 0.0749, 0, 0.6551], ["Se", "4i", 0.261, 0, 0.3433], ["Se", "4i", 0.3289, 0, 0.0111], ["Se", "4i", 0.4138, 0, 0.6707]]}}, "values": {"formation_energy_eV_per_atom": -0.951, "energy_above_hull_meV_per_atom": 0, "cohesive_energy_eV_per_atom": 3.7, "band_gap_eV": 0.49, "gap_is_direct": false, "least_direct_gap_eV": 0.81, "density_g_per_cm3": 5.05, "volume_Å3_per_atom": 21.85, "magnetic_order": "ferromagnetic", "kind_of_order_is_decided_in_this_method": true, "net_moment_μB_per_formula_unit": 15.0, "dimensions_of_bonding": 3, "is_polar": false, "nearest_neighbours_Å": {"Cr–Se": 2.49, "K–Se": 3.47}, "neighbours": {"K": "10 Se (4 at 3.47, 4 at 3.74 and 2 at 3.82 Å) and 2 K at 3.68 Å", "Cr1": "6 Se (4 at 2.51 and 2 at 2.55 Å) [CrSe₆ octahedron, angles 86 to 94°]", "Cr2 and Cr3": "6 Se at 2.49 to 2.66 Å [CrSe₆ octahedron, angles 84 to 98°]", "Se1": "4 Cr (3 at 2.51 and 1 at 2.56 Å) and 1 K at 3.82 Å", "Se2": "5 Cr (1 at 2.56, 2 at 2.64 and 2 at 2.66 Å)", "Se3 and Se4": "3 Cr at 2.49 to 2.55 Å and 2 K at 3.47 to 3.74 Å"}, "shortest_distances_of_other_pairs_Å": {"Cr–Cr": 3.16}, "lowest_mixture_of_other_formulas": [{"formula": "KCr3Se5", "space_group": "C2/m", "share_of_atoms": 0.643, "formation_energy_eV_per_atom": -0.996, "structure_is_by_analogy": true}, {"formula": "Cr2Se3", "space_group": "R-3", "share_of_atoms": 0.357, "formation_energy_eV_per_atom": -0.834, "structure_is_from": "the Materials Project"}], "energy_above_that_mixture_meV_per_atom": -13}, "notes_on_the_results": {"notes": ["Through its 6 Se, Cr1 shares edges with 6 Cr, and corners with 4 Cr (Cr–Se–Cr 132°). Through its 6 Se, Cr2 shares a face with 1 Cr, edges with 6 Cr, and corners with 4 Cr (Cr–Se–Cr 129 to 132°). Through its 6 Se, Cr3 shares a face with 1 Cr, edges with 4 Cr, and corners with 6 Cr (Cr–Se–Cr 129 to 132°). That count leaves out K.", "No other structure of this formula was found to lie lower.", "The relaxed crystal is itself among the listed phases, one from the Materials Project, and the Materials Project or the COD lists a sample in its space group.", "The gap depends on the magnetic order: on the k-points of the final runs in r²SCAN, an order with opposed spins at +3.5 meV per Cr has a gap about 0.3 eV wider than the given order's.", "The band gap is indirect, from a point near k = (0.52, 0, 0.26) to a point near k = (0.09, 0.38, 0.46). Both edges of the gap belong to the majority spin. The least direct gap within one spin lies at a point near k = (0.14, 0.14, 0.02). Here k is in the reciprocal axes of the conventional cell.", "Without a U, the gap in r²SCAN of a compound with moments on an open d shell can be several times too narrow."]}, "run_times": {"relaxation_and_ground_state": ["r²SCAN single point, 2 runs (14 atoms): 22 s (40 k-points, spin-polarised) and 32 s (80 k-points, light settings) on 4 vCPUs (AMD EPYC).", "r²SCAN single point, 34 runs (spin-polarised): from 8 s (14 atoms, 80 k-points, light settings) to 67 s (56 atoms, 48 k-points, light settings) on 16 vCPUs, summing to 9.3 min.", "r²SCAN relaxation, 2 runs (spin-polarised): 23 s (14 atoms, 80 k-points, 6 steps) and 30 s (28 atoms, 45 k-points, 5 steps) on 16 vCPUs (AMD EPYC).", "r²SCAN single point with band energies, 3 runs (14 atoms, 150 k-points, spin-polarised): from 33 s (bands at 45 k-points) to 61 s (bands at 148 k-points) on 16 vCPUs (AMD EPYC), summing to 2.2 min.", "Together these used 3.4 vCPU-hours."]}}